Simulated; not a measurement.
{"formula": "ThP2S6", "space_group": "P4_2/m", "property": "phonon spectrum", "method": {"name": "harmonic phonons by finite displacements in r²SCAN+rVV10", "program": "The DFT code for the forces and phonopy 4.13 for the interpolation, with our own scripts for the force constants and sums", "known_error": "In our tests of r²SCAN on insulators without moments, the highest optical frequency at Γ, without any longitudinal shift, was typically 1.3% from the measured one (91 crystals) and the entropy at 298 K 1.2% (62), with nine in ten within about 6 and 4%, but one soft polar mode was 30% too low."}, "notes": ["The force constants are from frozen waves at 6 distinct wavevectors, on a superlattice that is at least 13 Å across.", "The LO–TO splitting is from Born charges and ε∞ found by perturbation theory with r²SCAN.", "The sums over the modes are given whether or not the crystal survives to each temperature, and leave out anharmonicity and thermal expansion.", "An instability between the calculated wavevectors could be missed, as could a weak one to a uniform strain.", "The Debye temperature is that of a Debye spectrum with the same mean frequency, and can lie far from the usual one, which rests on the sound waves.", "The dispersion's lines are in the reciprocal axes of the conventional cell, and run from Γ up to the wave that doubles the primitive cell. A point with * is interpolated, which is least sure for the lowest branches, and can make a real mode imaginary. At ζ = 0 the longitudinal modes have their shift for that direction.", "The vibrations are calculated without spin–orbit coupling, which can shift them with such heavy atoms.", "The remaining notes are on the crystal's structure and ground state.", "The gap in r²SCAN+rVV10 is typically 20 to 30% too narrow, by our tests."], "values": {"has_imaginary_modes": false, "highest_frequency_cm-1": 633, "optical_frequencies_at_gamma_cm-1": [47, 47, 64, 64, 80, 80, 91, 102, 103, 128, 138, 138, 147, 152, 154, 160, 160, 164, 164, 170, 171, 202, 220, 237, 240, 241, 241, 256, 258, 258, 267, 267, 282, 282, 295, 296, 301, 381, 385, 443, 443, 541, 542, 574, 585, 585, 586, 603, 604, 604, 633], "frequencies_at_zone_boundary_cm-1": {"X": [20, 35, 46, 47, 54, 54, 72, 75, 76, 93, 96, 97, 127, 133, 136, 146, 148, 151, 156, 160, 164, 170, 172, 205, 210, 211, 217, 238, 242, 242, 256, 257, 259, 264, 268, 282, 294, 296, 301, 307, 383, 388, 442, 452, 542, 542, 576, 584, 589, 591, 602, 602, 618, 621], "R": [22, 33, 45, 52, 59, 60, 62, 67, 83, 95, 97, 97, 129, 139, 142, 144, 146, 150, 156, 158, 166, 168, 175, 205, 210, 212, 216, 238, 243, 246, 256, 256, 258, 267, 267, 281, 282, 299, 304, 307, 383, 389, 443, 448, 541, 542, 580, 583, 584, 586, 608, 613, 615, 619], "Z": [30, 30, 38, 38, 60, 60, 72, 72, 82, 82, 100, 100, 140, 140, 148, 148, 151, 151, 155, 155, 169, 169, 170, 170, 212, 212, 238, 238, 242, 242, 257, 257, 266, 266, 282, 282, 284, 284, 303, 303, 383, 383, 443, 443, 542, 542, 580, 580, 583, 583, 605, 605, 633, 633], "M": [39, 52, 52, 52, 56, 59, 59, 70, 82, 87, 95, 95, 125, 125, 141, 143, 143, 150, 156, 156, 165, 173, 202, 207, 210, 210, 217, 217, 241, 244, 253, 257, 257, 257, 272, 285, 295, 299, 299, 310, 388, 388, 442, 455, 542, 542, 579, 586, 586, 595, 608, 611, 612, 612], "A": [41, 41, 46, 46, 63, 63, 66, 66, 85, 85, 96, 96, 129, 129, 143, 143, 144, 144, 156, 156, 171, 171, 205, 205, 208, 208, 218, 218, 246, 246, 254, 254, 257, 257, 273, 273, 298, 298, 306, 306, 389, 389, 447, 447, 542, 542, 585, 585, 585, 585, 612, 612, 612, 612]}, "dispersion_cm-1": {"(ζ, 0, 0)": {"ζ = 0": [0, 0, 0, 47, 47, 64, 65, 80, 80, 91, 102, 103, 128, 138, 145, 147, 152, 154, 160, 163, 165, 165, 170, 171, 202, 220, 237, 240, 241, 241, 256, 258, 260, 267, 267, 282, 295, 296, 301, 304, 381, 385, 443, 452, 541, 543, 574, 585, 586, 589, 603, 604, 604, 633], "ζ = 1/4*": [12, 24, 34, 47, 51, 60, 67, 77, 78, 92, 98, 100, 128, 135, 143, 145, 148, 150, 157, 161, 164, 170, 170, 186, 205, 219, 228, 238, 241, 242, 256, 258, 260, 266, 268, 282, 294, 296, 301, 306, 382, 387, 443, 452, 541, 542, 575, 584, 588, 590, 602, 603, 609, 629], "ζ = 1/2": [20, 35, 46, 47, 54, 54, 72, 75, 76, 93, 96, 97, 127, 133, 136, 146, 148, 151, 156, 160, 164, 170, 172, 205, 210, 211, 217, 238, 242, 242, 256, 257, 259, 264, 268, 282, 294, 296, 301, 307, 383, 388, 442, 452, 542, 542, 576, 584, 589, 591, 602, 602, 618, 621]}, "(ζ, ζ, 0)": {"ζ = 0": [0, 0, 0, 47, 47, 64, 65, 80, 80, 91, 102, 103, 128, 138, 145, 147, 152, 154, 160, 163, 165, 165, 170, 171, 202, 220, 237, 240, 241, 241, 256, 258, 260, 267, 267, 282, 295, 296, 301, 304, 381, 385, 443, 452, 541, 543, 574, 585, 586, 589, 603, 604, 604, 633], "ζ = 1/4*": [31, 33, 40, 50, 51, 58, 68, 74, 81, 93, 93, 99, 127, 136, 136, 141, 149, 152, 155, 158, 164, 172, 186, 186, 209, 219, 227, 228, 241, 243, 256, 257, 259, 263, 269, 284, 296, 296, 300, 308, 385, 387, 442, 453, 541, 542, 576, 586, 586, 592, 602, 606, 609, 625], "ζ = 1/2": [39, 52, 52, 52, 56, 59, 59, 70, 82, 87, 95, 95, 125, 125, 141, 143, 143, 150, 156, 156, 165, 173, 202, 207, 210, 210, 217, 217, 241, 244, 253, 257, 257, 257, 272, 285, 295, 299, 299, 310, 388, 388, 442, 455, 542, 542, 579, 586, 586, 595, 608, 611, 612, 612]}, "(0, 0, ζ)": {"ζ = 0": [0, 0, 0, 47, 47, 64, 64, 80, 80, 91, 103, 105, 138, 138, 147, 147, 152, 154, 160, 160, 165, 165, 170, 171, 202, 220, 237, 240, 241, 241, 258, 258, 267, 267, 282, 282, 283, 295, 296, 301, 381, 385, 443, 443, 541, 543, 574, 585, 585, 586, 604, 604, 633, 633], "ζ = 1/4*": [17, 17, 39, 45, 45, 62, 62, 81, 81, 89, 99, 104, 139, 139, 146, 149, 150, 153, 157, 157, 167, 167, 170, 170, 205, 218, 237, 239, 241, 241, 258, 258, 266, 266, 282, 282, 283, 289, 301, 302, 382, 385, 443, 443, 542, 542, 576, 584, 584, 584, 605, 605, 633, 633], "ζ = 1/2": [30, 30, 38, 38, 60, 60, 72, 72, 82, 82, 100, 100, 140, 140, 148, 148, 151, 151, 155, 155, 169, 169, 170, 170, 212, 212, 238, 238, 242, 242, 257, 257, 266, 266, 282, 282, 284, 284, 303, 303, 383, 383, 443, 443, 542, 542, 580, 580, 583, 583, 605, 605, 633, 633]}}, "density_of_states": {"bin_width_cm-1": 40, "percent_of_modes": [4, 12, 7, 15, 7, 8, 14, 9, 0, 4, 0, 4, 0, 4, 7, 7]}, "mean_frequency_cm-1": 265, "mean_frequency_by_element_cm-1": {"Th": 93, "P": 413, "S": 245}, "debye_temperature_of_the_mean_frequency_K": 509, "widest_gap_cm-1": 86, "branch_groups": [{"branches": 12, "range_cm-1": [0, 105], "kinetic_energy_percent": {"S": 55, "Th": 37}}, {"branches": 18, "range_cm-1": [125, 246], "kinetic_energy_percent": {"S": 81, "P": 12}}, {"branches": 10, "range_cm-1": [253, 310], "kinetic_energy_percent": {"S": 82, "P": 16}}, {"branches": 2, "range_cm-1": [381, 389], "kinetic_energy_percent": {"S": 80, "P": 20}}, {"branches": 2, "range_cm-1": [442, 455], "kinetic_energy_percent": {"S": 79, "P": 21}}, {"branches": 2, "range_cm-1": [541, 543], "kinetic_energy_percent": {"P": 75, "S": 25}}, {"branches": 4, "range_cm-1": [574, 595], "kinetic_energy_percent": {"P": 61, "S": 39}}, {"branches": 4, "range_cm-1": [601, 633], "kinetic_energy_percent": {"P": 62, "S": 38}}], "zero_point_energy_meV_per_atom": 49.3, "vibrational_free_energy_meV_per_atom": {"50 K": 49, "100 K": 45, "200 K": 29, "298 K": 5, "600 K": -110, "1000 K": -319}, "vibrational_entropy_J_per_K_mol_atoms": {"50 K": 3.8, "100 K": 9.7, "200 K": 20.1, "298 K": 28.0, "600 K": 43.8, "1000 K": 56.2}, "isochoric_heat_capacity_J_per_K_mol_atoms": {"50 K": 5.8, "100 K": 11.7, "200 K": 18.2, "298 K": 21.1, "600 K": 23.8, "1000 K": 24.5}, "isochoric_specific_heat_at_298_K_J_per_g_K": 0.39, "mean_on_site_force_constant_N_per_m": {"Th": 181, "P": 386, "S": 156}, "rms_displacement_along_one_axis_at_298_K_Å": {"Th": 0.112, "P": 0.118, "S": 0.141}, "rms_displacement_along_one_axis_at_0_K_Å": {"Th": 0.034, "P": 0.049, "S": 0.059}, "rms_displacement_by_axis_at_298_K_Å": {"Th": {"c": 0.091, "perpendicular to c": 0.121}, "P": {"c": 0.101, "perpendicular to c": 0.125}, "S": {"c": 0.129, "perpendicular to c": 0.147}}}, "structure": {"cell": {"a": 6.887, "c": 9.926}, "sites": [["Th", "2e", 0, 0, 0.25], ["P", "4j", 0.0631, 0.3501, 0], ["S", "4j", 0.1787, 0.8237, 0], ["S", "8k", 0.2205, 0.3251, 0.1697]], "relaxed_in": "r²SCAN+rVV10", "starting_structure": "a calculated one from the Materials Project"}, "ground_state": {"method": "r²SCAN+rVV10", "program": "dft", "energy_above_hull_meV_per_atom": 0, "magnetic_order": "none"}, "notes_on_the_results": {"notes": ["The optical frequencies at Γ are without the shift of the longitudinal modes, which takes none above the highest.", "The zone's boundary is listed only where a wave doubles the cell. The softest mode there has 59% of its kinetic energy on Th and 32% on S, and moves the atoms mostly perpendicular to c."]}, "run_times": {"this_property": ["r²SCAN+rVV10 single point (18 atoms, 32 k-points): 15 s on 4 vCPUs (AMD EPYC).", "r²SCAN+rVV10 single point, 69 runs: from 7 s (18 atoms, 32 k-points) to 30 s (36 atoms, 16 k-points) on 16 vCPUs, summing to 21 min.", "r²SCAN DFPT permittivity and Born charges with their ground state (18 atoms, 36 k-points, further k-points of its own for the field's response): 22 s on 16 vCPUs (AMD EPYC).", "phonopy, phonon spectrum and thermal properties from given force constants (18 atoms): 3 s on 4 vCPUs (AMD EPYC).", "phonopy, phonon density of states from given force constants (18 atoms): 2 s on 4 vCPUs (AMD EPYC).", "phonopy, phonon dispersion from given force constants (18 atoms): 1 s on 4 vCPUs (AMD EPYC).", "Together these used 5.7 vCPU-hours."]}}